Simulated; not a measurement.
{"fragment": "BI2", "formula": "BI2", "face": "Cu(111)", "about": "Part of a network of reactions for the thermal atomic layer deposition of Cu on itself. The slab was cut from the crystal at rev-vdW-DF2's lattice (a = 3.608 Å), and is 6.2 Å thick, with its lowest 50% of atoms held. In rev-vdW-DF2's tests of this slab with Cl, CO and an adatom, a finer k-mesh than the energies' moved an energy of adsorption by up to 0.02 eV (1.4%), a wider cell (where the site was the same) by 0.03 eV (2.2%), and more held layers by 0.04 eV (3.0%), where the percentages are of those energies' mean size.", "method": "Plane-wave PAW DFT. rev-vdW-DF2 made the structures and vibrations, from starts that learned potentials proposed, and r²SCAN+rVV10, optB88-vdW and RPBE are single points on those structures. optB88-vdW is close kin to rev-vdW-DF2, so their agreement shows little, and RPBE has no dispersion, so it binds large fragments too weakly. A star marks what is adsorbed. Each fragment is alone in its cell on a clean face, where a film that grows is crowded and rough. Energies are electronic, with no zero-point energy unless they say so. The slab is Cu64, with its lowest 32 atoms held, in a cell of 0.90 nm² by 22.5 Å, with a dipole correction. Its k-mesh is 2×2 shifted for structures and 4×4 shifted for energies, which are extrapolated from a Gaussian smearing of 0.2 eV. Each energy had a search for lower electronic states. rev-vdW-DF2's also tested for a magnet, and the other methods have spin only where it found one. Free molecules and solids were relaxed in rev-vdW-DF2 too, in cells and meshes of their own, and each method has one cutoff for them and the slab. Atoms count as bonded within 1.22 times the sum of their covalent radii plus 0.1 Å, and hollows of different stacking aren't told apart. Wavenumbers are with the slab held still, so by the reduced mass the stretch of a bond to one of its atoms is too low, by up to about half where that atom is much the lighter.", "search": "The learned potential PET-MAD relaxed 112 starts, which were made by docking it at random sites. It then tried 64 changes to the lowest. Another learned potential relaxed 144 more starts. DFT relaxed 5 of the proposed structures.", "known_errors": ["Against 9 binding energies of H, O and small molecules on Ru, Rh and Ir, derived from measurements, the mean absolute error was 0.33 eV (29% of the mean size) in rev-vdW-DF2, 0.49 (43%) in r²SCAN+rVV10, 0.33 (29%) in optB88-vdW and 0.29 (25%) in RPBE. In rev-vdW-DF2, all of them were too strong. RPBE's error is mostly that of NH₃ and two alkanes, which it binds too weakly or not at all. In rev-vdW-DF2, 7 differences between them of over 0.2 eV (0.61 on average) were 25% off, and 100% had the right sign. So rev-vdW-DF2 missed our pass mark (0.2 eV and 25%, with differences under 50% off and 85% right in sign). Trends between faces are barely tested. No measured case had a halogen, a precursor or a large ligand, or was on Mo or a compound.", "A random 75 early fragments were searched again, about three times as hard and from another seed. In rev-vdW-DF2 that found a state over 0.1 eV lower (3% of a mean formation energy) in 6 of them, by at most 0.8 eV. The larger ones among them had had about 50 to 65 starts on PET-MAD, where later ones have 112."], "first_starts_that_became_something_else_on_PET-MAD": {"BI* + I*": 23}, "formation_energy_eV": {"reaction": "2 HI(g) + BH3(g) → BI2* + 2.5 H2(g)", "rev-vdW-DF2": -2.28, "r²SCAN+rVV10": -2.62, "optB88-vdW": -2.21, "RPBE": -1.14, "range": "1.48 eV, 72% of their mean size (0.41 eV without RPBE)", "signs": "agree"}, "in_rev-vdW-DF2": {"bonded": "I to 1 Cu (×2); B to 3 Cu", "bonds_to_the_slab_Å": {"I1–Cu(s)": [2.93], "B2–Cu(s)": [2.08, 2.1, 2.12], "I3–Cu(s)": [2.75]}, "own_bonds_Å": {"I1–B2": 2.23, "B2–I3": 2.29}, "bader_charge_e": -0.24, "bader_charges_e": {"I1": -0.19, "B2": 0.09, "I3": -0.14}, "work_function_eV": {"clean": 5.02, "with_it": 4.67}, "d_band_centre_of_the_bonded_atoms_when_clean_eV": -2.44, "largest_move_of_a_slab_atom_Å": 0.08, "wavenumbers_cm-1": "12 25 30 60 77 121 244 465 530", "poses_and_their_eV_above_it_on_the_structures_mesh": [["I to 1 Cu (×2); B to 3 Cu", 0.0], ["I to 1 Cu (×2); B to 3 Cu", 0.02]], "structure_Å": "I1 0.00 0.00 2.97; B2 -1.50 -0.80 1.52; I3 -3.31 -1.67 2.62; Cu(s) -0.24 -0.01 0.05; Cu(s) -1.46 -2.25 0.03; Cu(s) -2.77 0.03 0.05; Cu(s) -4.09 -2.25 0.04"}, "doubts": ["Some of these results are doubtful; see the notes after them."], "notes_on_the_results": {"doubts": ["In DFT 2 of its 5 starts didn't stay whole, and the lowest of those became BI* + I*, so this minimum may be a high and short-lived one, whose energy is no guide to how strongly the face binds it."]}, "run_times": ["a search for a fragment's poses with the learned potential PET-MAD (67 atoms): 445 s on 16 vCPUs (Intel Xeon).", "relaxations with a learned potential, and not DFT (67 atoms): 17 s on one shared H100.", "rev-vdW-DF2 relaxation of a slab, 6 runs (64 to 67 atoms): 33 to 416 s each on 16 vCPUs (AMD EPYC, Intel Xeon).", "rev-vdW-DF2 single point on a slab, with a search for lower electronic states, 3 runs (64 to 67 atoms): 61 to 1,309 s each on 16 vCPUs (AMD EPYC, Intel Xeon).", "r²SCAN+rVV10 single point on a slab, with a search for lower electronic states, 2 runs (64 to 67 atoms): 156 to 177 s each on 16 vCPUs (AMD EPYC).", "optB88-vdW single point on a slab, with a search for lower electronic states, 2 runs (64 to 67 atoms): 51 to 74 s each on 16 vCPUs (AMD EPYC).", "RPBE single point on a slab, with a search for lower electronic states, 2 runs (64 to 67 atoms): 42 to 116 s each on 16 vCPUs (AMD EPYC, Intel Xeon).", "rev-vdW-DF2 force constants of an adsorbate by finite differences in the DFT code (67 atoms): 231 s on 16 vCPUs (AMD EPYC)."]}